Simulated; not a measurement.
{"formula": "Y5Mg4Ag", "space_group": "P4/mmm", "property": "electric field gradients and quadrupole couplings", "method": {"name": "r²SCAN", "program": "dft", "known_error": "In our tests on 74 crystals, none a known magnet or with a U, 83 quadrupole couplings lay typically 10% from the measured ones, but small ones can be far off, and in four salts with nearly degenerate d orbitals Fe's Mössbauer splittings were mostly 1.6 to 3 times too large."}, "notes": ["The gradients are for atoms at rest. Vzz is the tensor's principal value of largest size. A coupling is the size of eQVzz/h, for the isotope's tabulated quadrupole moment Q (Stone, IAEA, INDC(NDS)-0833, 2021). A site's number counts its element's sites in the structure's order.", "The gradients are those of the magnetic state, whose order, uneven filling of the orbitals or slight distortion can give a site a gradient or an asymmetry that the structure's symmetry forbids. Where it makes a site's atoms differ, the largest is given. An NQR line leaves out the hyperfine field of that order, which would split it."], "caution": "Some of these results are doubtful; see the notes after them.", "values": {"sites": {"Y1": {"Vzz_1e21_V_per_m2": -0.36, "asymmetry": 0.0}, "Y2": {"Vzz_1e21_V_per_m2": 0.07, "asymmetry": 0.0}, "Y3": {"Vzz_1e21_V_per_m2": 0.96, "asymmetry": 0.0}, "Mg1": {"Vzz_1e21_V_per_m2": 0.0}, "Mg2": {"Vzz_1e21_V_per_m2": 0.21, "asymmetry": 0.0, "Vzz_axis": "along c", "isotope": "25Mg", "quadrupole_coupling_size_MHz": 1.02, "highest_NQR_line_MHz": 0.305}, "Ag": {"Vzz_1e21_V_per_m2": -3.41, "asymmetry": 0.0}}}, "structure": {"cell": {"a": 3.751, "c": 19.082}, "sites": [["Y", "1a", 0, 0, 0], ["Y", "2g", 0, 0, 0.205], ["Y", "2g", 0, 0, 0.4089], ["Mg", "2h", 0.5, 0.5, 0.1025], ["Mg", "2h", 0.5, 0.5, 0.3048], ["Ag", "1d", 0.5, 0.5, 0.5]], "relaxed_in": "r²SCAN", "starting_structure": "a calculated one from the Alexandria database"}, "ground_state": {"method": "r²SCAN", "program": "dft", "energy_above_hull_meV_per_atom": 4, "magnetic_order": "ferrimagnetic", "kind_of_order_is_decided_in_this_method": false}, "notes_on_the_results": {"notes": ["At Mg2, a coarser mesh of k-points changes the gradient by 5%.", "At Mg1, Vzz is under 0.005 in size, and is counted as zero.", "At Y1, Y2, Y3 and Ag, a coarser mesh of k-points may change the gradient by up to a quarter, or by 0.04 × 10²¹ V/m² where it is small.", "The remaining notes are on the crystal's structure and ground state.", "The magnetic order is undecided, since the lowest states are too close to rank with confidence. DFT often gives a metal weak moments that the real one lacks, so this one's may not be real."]}, "run_times": {"this_property": ["r²SCAN single point with electric field gradients, 2 runs (10 atoms, spin-polarised): 46 s (864 k-points) and 77 s (1,452 k-points) on 16 vCPUs."]}}